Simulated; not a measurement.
{"subject": "A step of wet etching: the Si–N bond of Si(OSiH₃)₂(NH₂)–NHSiH₃, attacked in water by water, helped by H₃PO₄, with 3 further water molecules", "context": "The cluster is a free molecule that stands for one site of silicon oxynitride, with no lattice to hold it. The etchant is met in hot phosphoric acid. Clusters and etchants are crossed systematically, so this needn't be a workable etch, and one step's rate isn't a film's etch rate.", "cluster_smiles": "N[Si:1](O[SiH3])(O[SiH3])[NH:2][SiH3]", "etchant_smiles": "[OH2:3].OP(O)(O)=O", "numbered_atoms": "1 is the centre, 2 leaves it, and 3 or an atom like it attacks. Protons on N, O, S and halogens are free to move, so the names are of the starting forms.", "total_charge": 0, "method": {"search": "A learned potential (OrbMol-v2), with a correction for the solvent that we fitted to DFT, searched at random for the complexes, intermediates and saddles, with protons passing directly or by way of the other molecules. It kept only paths on which the named etchant breaks the named bond, though a water may bind the centre too, and which leave the cluster's other bonds whole. So an attack by another of the molecules, on another bond or on a capping group may be faster. Most of that search ran on a quicker network that we taught to copy the potential, which then refined the lowest. All structures are closed shells, so no path by way of radicals, or of the solid's own electrons and holes, was searched.", "structures_and_vibrations": "B3LYP-D4 in PySCF, in a C-PCM continuum of water with SMD's radii (but at least 2 Å for metals), then converged the lowest candidates, followed each saddle downhill to both its ends by relaxations in short steps, and gave the vibrations, by differences of its forces. Its basis is def2-SVP on H to F, and def2-TZVP on heavier atoms without the main groups' f functions, with diffuse functions on N, chalcogens and halogens. Every structure, vibration and energy here is from DFT or beyond. ", "energies": "Final energies are single points by PySCF, in the def2-TZVPD basis with density fitting, in SMD's continuum of water at 25 °C, with SMD18's radii for Br and I and at least 2 Å for each metal. Elements past Kr have def2's scalar-relativistic core potentials, and there is no other relativity, no spin–orbit coupling and no counterpoise correction. The second continuum is C-PCM, with 1.2 times the van der Waals radii (1.32 Å for H, and at least 2.4 Å for metals) and no surface tensions. The values in a vacuum are on the same structures. There most ions with two or more negative charges don't bind their last electrons, which only the basis holds in. CCSD(T) is a composite estimate of its basis limit in a vacuum, with ωB97M-V's solvation energy added: Hartree–Fock in quadruple zeta, MP2's correlation extrapolated from triple and quadruple zeta (both by PySCF), and Psi4's DLPNO-CCSD(T) less its local MP2 in triple zeta, with its normal cut-offs, but for a tight one on pairs and looser ones on triples. The bases are jun-cc-pV(n+d)Z for H, B to F and Al to Cl, cc-pwCVnZ for the d block, and aug-cc-pwCVnZ less its highest diffuse shell for the heavier p block, with core potentials from Cu on. The d block's outer cores and the heavier p block's d shells are correlated, and other cores are frozen. On 14 small reactions of ours, the local approximation was 0.014 eV (0.6% of their mean size) from canonical CCSD(T) on average, and at most 0.04 eV (3%), and bound every complex a little too weakly.", "charges_and_bond_orders": "Charges, Wiberg's bond orders (both in intrinsic atomic orbitals) and frontier levels are ωB97M-V's in SMD. Atoms are numbered by their lines in that point's own structure, and angles are in degrees.", "free_energies": "A free energy adds to each method's energy the zero-point and thermal terms of a rigid rotor and harmonic oscillator, with Grimme's free-rotor entropy for soft modes, at 1 mol/L. Each state is the lowest arrangement that was found for it, with no symmetry number or entropy of conformers, so values are for one bond. Changes of conformer and of hydrogen bonds, the moves of protons away from an intermediate's centre or within the reactants' and products' complexes, and a metal's uptake of water are all taken to be fast.", "barriers_and_rates": "The barrier is the largest rise in free energy along the path, from the separate reactants, their complex, or any intermediate that is reached before that rise's top. B3LYP-D4, with estimated thermal terms, judges which minima off the path are so reached. But where such a minimum seemed deep enough to raise the barrier, and its way in lay within about 30 kJ/mol of that top, ωB97M-V at 25 °C settles it for all methods. Every method's barrier is along the path that is lowest by ωB97M-V, which needn't be its own lowest. Rates are Eyring's, with no tunnelling or recrossing. The continuum is that of pure water at 25 °C at every temperature, which is a rough stand-in for a hot or concentrated bath, and its own entropy is counted in the energy. Bringing molecules together costs a gas's entropy here, so a barrier from the separate reactants probably grows too fast with temperature, by roughly 15 kJ/mol in 100 K, and these rates give no reliable activation energy."}, "known_errors": "These calculations missed their check against measurements, in every method. On 31 measured rates of molecules in water, ωB97M-V's barriers are 13 kJ/mol (17%) off on average, which is over a hundredfold in rate. It orders 49 of 53 clearly different pairs of molecules' rates rightly, but its differences are about as far off as the measured ones are large. Against 19 etch rates of Si, Ge and their compounds, each taken as one site's barrier, it's 27 kJ/mol (30%) off, and orders only 16 of 21 clear pairs rightly, so it doesn't predict selectivities. Its 22 activation energies are 30 kJ/mol (51%) too low on average. No molecule tested an oxidation, fluoride's attack on Si, or any bond of Si or Ge but Si–O, and nothing tested HfO₂, ZrO₂, a low-k film or any III–V compound but AlN. For Si–N bonds, ωB97M-V's barriers are 38 kJ/mol (40%) too low on average against six etch rates of silicon nitride, and they wrongly make it faster than silica in dilute HF. Water's own path also runs in such a bath, so a barrier above water's doesn't mean that this etchant slows the step. In our own tests, three new searches in place of the one, with an earlier and less thorough way of following them up, moved 102 barriers by 4 kJ/mol (6%) on average, 13 of them by over 10, and by at most 26. Converging and vibrating the structures again in a triple-zeta basis on every atom moved 21 smaller cases' barriers by 1.2 kJ/mol (1.4%) on average, and by at most 4. The forces leave out the grid's response. Adding it, on a finer grid, moved 34 structures' free energies by 0.3 kJ/mol on average (0.4% of a typical barrier), and by at most 3.", "separate_reactants": {"about": "The zero of every level is the cluster alone at 1 mol/L, and the etchant together with its waters at 1 mol/L, each in the continuum.", "cluster": {"centre": "Si2", "centre's_charge": 1.84, "centre's_neighbours": [{"atoms": "Si2–N3", "group": "NH(Si), which leaves", "length_ang": 1.706, "bond_order": 0.78, "charge": -1.2, "hydrogen_bonds_accepted": 0}, {"atoms": "Si2–N1", "group": "NH₂", "length_ang": 1.695, "bond_order": 0.85, "charge": -1.05, "hydrogen_bonds_accepted": 0, "angle_from_the_leaving_atom": 111}, {"atoms": "Si2–O5", "group": "O(Si)", "length_ang": 1.646, "bond_order": 0.68, "charge": -1.02, "hydrogen_bonds_accepted": 0, "angle_from_the_leaving_atom": 103}, {"atoms": "Si2–O7", "group": "O(Si)", "length_ang": 1.642, "bond_order": 0.7, "charge": -1.02, "hydrogen_bonds_accepted": 0, "angle_from_the_leaving_atom": 114}], "highest_filled_eV": -9.885, "lowest_empty_eV": 0.832}, "etchant_with_its_waters": {"molecules": "H₃PO₄ + 4 H₂O", "highest_filled_eV": -11.133}}, "mechanism": "associative: the centre takes a new group, and the bond breaks afterwards", "lowest_path_found": [{"point": "the reactants' complex", "molecules": "Si₄H₁₃N₂O₂⁺ + H₂PO₄⁻ + 4 H₂O", "free_energy_at_25_C_kJ_per_mol": {"ωB97M-V": 9.2, "PBE0-D3(BJ)": -0.7, "r²SCAN-D4": 3.9, "LC-ωPBE-D3(BJ)": 1.0, "ωB97M-V in C-PCM": 16.4}, "energy_without_thermal_terms_by_ωB97M-V_kJ_per_mol": -56.2, "centre": "Si2", "centre's_charge": 1.89, "centre's_neighbours": [{"atoms": "Si2–N7", "group": "NH(Si), which leaves", "length_ang": 1.682, "bond_order": 0.84, "charge": -1.2, "hydrogen_bonds_accepted": 0}, {"atoms": "Si2–N1", "group": "NH₃", "length_ang": 1.81, "bond_order": 0.57, "charge": -0.82, "hydrogen_bonds_accepted": 0, "angle_from_the_leaving_atom": 109}, {"atoms": "Si2–O3", "group": "O(Si)", "length_ang": 1.606, "bond_order": 0.77, "charge": -1.0, "hydrogen_bonds_accepted": 0, "angle_from_the_leaving_atom": 111}, {"atoms": "Si2–O5", "group": "O(Si)", "length_ang": 1.608, "bond_order": 0.77, "charge": -1.0, "hydrogen_bonds_accepted": 0, "angle_from_the_leaving_atom": 113}], "imaginary_modes_counted_as_real_per_cm": ["8i"]}, {"point": "saddle 1", "what": "Between the two ends of its descents, Si2–O13 forms.", "unstable_mode_per_cm": "80i", "that_mode_mostly_changes": ["Si2–O13"], "free_energy_at_25_C_kJ_per_mol": {"ωB97M-V": 18.0, "PBE0-D3(BJ)": 15.7, "r²SCAN-D4": 14.3, "LC-ωPBE-D3(BJ)": 13.9, "ωB97M-V in C-PCM": 27.1}, "energy_without_thermal_terms_by_ωB97M-V_kJ_per_mol": -62.6, "centre": "Si2", "centre's_charge": 1.85, "centre's_neighbours": [{"atoms": "Si2–N7", "group": "NH(Si), which leaves", "length_ang": 1.687, "bond_order": 0.84, "charge": -1.18, "hydrogen_bonds_accepted": 0}, {"atoms": "Si2–N1", "group": "NH₃", "length_ang": 1.834, "bond_order": 0.55, "charge": -0.78, "hydrogen_bonds_accepted": 0, "angle_from_the_leaving_atom": 115}, {"atoms": "Si2–O3", "group": "O(Si)", "length_ang": 1.619, "bond_order": 0.76, "charge": -1.0, "hydrogen_bonds_accepted": 0, "angle_from_the_leaving_atom": 125}, {"atoms": "Si2–O5", "group": "O(Si)", "length_ang": 1.65, "bond_order": 0.68, "charge": -1.02, "hydrogen_bonds_accepted": 0, "angle_from_the_leaving_atom": 101}, {"atoms": "Si2–O13", "group": "O(P)", "length_ang": 2.448, "bond_order": 0.15, "charge": -1.04, "hydrogen_bonds_accepted": 0, "angle_from_the_leaving_atom": 80}]}, {"point": "intermediate 1", "what": "an adduct", "molecules": "Si₄H₁₅PN₂O₆ + 4 H₂O", "free_energy_at_25_C_kJ_per_mol": {"ωB97M-V": -23.4, "PBE0-D3(BJ)": -23.6, "r²SCAN-D4": -26.7, "LC-ωPBE-D3(BJ)": -30.0, "ωB97M-V in C-PCM": -17.4}, "energy_without_thermal_terms_by_ωB97M-V_kJ_per_mol": -107.9, "centre": "Si2", "centre's_charge": 1.8, "centre's_neighbours": [{"atoms": "Si2–N7", "group": "NH(Si), which leaves", "length_ang": 1.718, "bond_order": 0.8, "charge": -1.17, "hydrogen_bonds_accepted": 0}, {"atoms": "Si2–N1", "group": "NH₃", "length_ang": 1.992, "bond_order": 0.42, "charge": -0.76, "hydrogen_bonds_accepted": 0, "angle_from_the_leaving_atom": 90}, {"atoms": "Si2–O3", "group": "O(Si)", "length_ang": 1.649, "bond_order": 0.7, "charge": -1.01, "hydrogen_bonds_accepted": 0, "angle_from_the_leaving_atom": 125}, {"atoms": "Si2–O5", "group": "O(Si)", "length_ang": 1.671, "bond_order": 0.65, "charge": -1.01, "hydrogen_bonds_accepted": 1, "angle_from_the_leaving_atom": 122}, {"atoms": "Si2–O13", "group": "O(P)", "length_ang": 1.797, "bond_order": 0.49, "charge": -0.96, "hydrogen_bonds_accepted": 0, "angle_from_the_leaving_atom": 88}]}, {"point": "saddle 2", "what": "Between the two ends of its descents, H38 moves from O16 to N7.", "unstable_mode_per_cm": "967i", "that_mode_mostly_changes": ["N7–H38", "O16–H38"], "free_energy_at_25_C_kJ_per_mol": {"ωB97M-V": 20.5, "PBE0-D3(BJ)": 12.7, "r²SCAN-D4": 9.2, "LC-ωPBE-D3(BJ)": 8.5, "ωB97M-V in C-PCM": 35.4}, "energy_without_thermal_terms_by_ωB97M-V_kJ_per_mol": -60.0, "centre": "Si2", "centre's_charge": 1.82, "centre's_neighbours": [{"atoms": "Si2–N7", "group": "NH(Si), which leaves", "length_ang": 1.803, "bond_order": 0.63, "charge": -1.06, "hydrogen_bonds_accepted": 1}, {"atoms": "Si2–N1", "group": "NH₃", "length_ang": 1.968, "bond_order": 0.44, "charge": -0.77, "hydrogen_bonds_accepted": 0, "angle_from_the_leaving_atom": 88}, {"atoms": "Si2–O3", "group": "O(Si)", "length_ang": 1.654, "bond_order": 0.71, "charge": -1.01, "hydrogen_bonds_accepted": 0, "angle_from_the_leaving_atom": 122}, {"atoms": "Si2–O5", "group": "O(Si)", "length_ang": 1.642, "bond_order": 0.71, "charge": -1.0, "hydrogen_bonds_accepted": 0, "angle_from_the_leaving_atom": 118}, {"atoms": "Si2–O13", "group": "O(P)", "length_ang": 1.763, "bond_order": 0.52, "charge": -0.98, "hydrogen_bonds_accepted": 0, "angle_from_the_leaving_atom": 88}], "other_changing_bonds": [{"atoms": "N7–H38", "length_ang": 1.309, "bond_order": 0.41}, {"atoms": "O16–H38", "length_ang": 1.211, "bond_order": 0.43}]}, {"point": "intermediate 2", "what": "an adduct", "molecules": "Si₄H₁₅PN₂O₆ + 4 H₂O", "free_energy_at_25_C_kJ_per_mol": {"ωB97M-V": -16.4, "PBE0-D3(BJ)": -20.2, "r²SCAN-D4": -20.2, "LC-ωPBE-D3(BJ)": -25.8, "ωB97M-V in C-PCM": -7.2}, "energy_without_thermal_terms_by_ωB97M-V_kJ_per_mol": -101.6, "centre": "Si2", "centre's_charge": 1.85, "centre's_neighbours": [{"atoms": "Si2–N7", "group": "NH₂(Si), which leaves", "length_ang": 1.964, "bond_order": 0.45, "charge": -0.93, "hydrogen_bonds_accepted": 0}, {"atoms": "Si2–N1", "group": "NH₃", "length_ang": 1.932, "bond_order": 0.48, "charge": -0.76, "hydrogen_bonds_accepted": 0, "angle_from_the_leaving_atom": 179}, {"atoms": "Si2–O3", "group": "O(Si)", "length_ang": 1.636, "bond_order": 0.71, "charge": -1.01, "hydrogen_bonds_accepted": 0, "angle_from_the_leaving_atom": 90}, {"atoms": "Si2–O5", "group": "O(Si)", "length_ang": 1.638, "bond_order": 0.71, "charge": -1.01, "hydrogen_bonds_accepted": 0, "angle_from_the_leaving_atom": 88}, {"atoms": "Si2–O14", "group": "O(P)", "length_ang": 1.654, "bond_order": 0.66, "charge": -0.99, "hydrogen_bonds_accepted": 0, "angle_from_the_leaving_atom": 89}]}, {"point": "saddle 3", "what": "Between the two ends of its descents, Si2–O9 forms.", "unstable_mode_per_cm": "80i", "that_mode_mostly_changes": ["Si2–O9"], "free_energy_at_25_C_kJ_per_mol": {"ωB97M-V": 8.4, "PBE0-D3(BJ)": 11.0, "r²SCAN-D4": 7.7, "LC-ωPBE-D3(BJ)": 2.1, "ωB97M-V in C-PCM": 15.1}, "energy_without_thermal_terms_by_ωB97M-V_kJ_per_mol": -78.3, "centre": "Si2", "centre's_charge": 1.83, "centre's_neighbours": [{"atoms": "Si2–N7", "group": "NH₂(Si), which leaves", "length_ang": 1.939, "bond_order": 0.47, "charge": -0.93, "hydrogen_bonds_accepted": 0}, {"atoms": "Si2–N1", "group": "NH₃", "length_ang": 1.918, "bond_order": 0.49, "charge": -0.75, "hydrogen_bonds_accepted": 0, "angle_from_the_leaving_atom": 168}, {"atoms": "Si2–O3", "group": "O(Si)", "length_ang": 1.647, "bond_order": 0.67, "charge": -1.01, "hydrogen_bonds_accepted": 0, "angle_from_the_leaving_atom": 95}, {"atoms": "Si2–O5", "group": "O(Si)", "length_ang": 1.66, "bond_order": 0.67, "charge": -1.01, "hydrogen_bonds_accepted": 0, "angle_from_the_leaving_atom": 88}, {"atoms": "Si2–O9", "group": "OH₂", "length_ang": 2.655, "bond_order": 0.11, "charge": -0.78, "hydrogen_bonds_accepted": 0, "angle_from_the_leaving_atom": 87}, {"atoms": "Si2–O13", "group": "O(P)", "length_ang": 1.69, "bond_order": 0.62, "charge": -0.99, "hydrogen_bonds_accepted": 0, "angle_from_the_leaving_atom": 89}], "other_imaginary_modes_counted_as_real_per_cm": ["31i"]}, {"point": "intermediate 3", "what": "an adduct", "molecules": "Si₄H₁₇PN₂O₇ + 3 H₂O", "free_energy_at_25_C_kJ_per_mol": {"ωB97M-V": -19.2, "PBE0-D3(BJ)": -17.0, "r²SCAN-D4": -21.8, "LC-ωPBE-D3(BJ)": -29.9, "ωB97M-V in C-PCM": -6.2}, "energy_without_thermal_terms_by_ωB97M-V_kJ_per_mol": -116.9, "centre": "Si2", "centre's_charge": 1.78, "centre's_neighbours": [{"atoms": "Si2–N7", "group": "NH₂(Si), which leaves", "length_ang": 1.944, "bond_order": 0.47, "charge": -0.93, "hydrogen_bonds_accepted": 0}, {"atoms": "Si2–N1", "group": "NH₃", "length_ang": 1.943, "bond_order": 0.47, "charge": -0.75, "hydrogen_bonds_accepted": 0, "angle_from_the_leaving_atom": 172}, {"atoms": "Si2–O3", "group": "O(Si)", "length_ang": 1.71, "bond_order": 0.59, "charge": -1.01, "hydrogen_bonds_accepted": 0, "angle_from_the_leaving_atom": 94}, {"atoms": "Si2–O5", "group": "O(Si)", "length_ang": 1.715, "bond_order": 0.59, "charge": -1.03, "hydrogen_bonds_accepted": 0, "angle_from_the_leaving_atom": 91}, {"atoms": "Si2–O9", "group": "OH₂", "length_ang": 1.913, "bond_order": 0.4, "charge": -0.69, "hydrogen_bonds_accepted": 0, "angle_from_the_leaving_atom": 85}, {"atoms": "Si2–O13", "group": "O(P)", "length_ang": 1.731, "bond_order": 0.56, "charge": -0.99, "hydrogen_bonds_accepted": 0, "angle_from_the_leaving_atom": 90}]}, {"point": "saddle 4", "what": "Between the two ends of its descents, H35 moves from O9 to O15 and H36 moves from O15 to O14.", "unstable_mode_per_cm": "153i", "that_mode_mostly_changes": ["O14–H36", "O9–H35", "O15–H36"], "free_energy_at_25_C_kJ_per_mol": {"ωB97M-V": -11.3, "PBE0-D3(BJ)": -15.3, "r²SCAN-D4": -22.2, "LC-ωPBE-D3(BJ)": -26.6, "ωB97M-V in C-PCM": -0.3}, "energy_without_thermal_terms_by_ωB97M-V_kJ_per_mol": -101.3, "centre": "Si2", "centre's_charge": 1.78, "centre's_neighbours": [{"atoms": "Si2–N7", "group": "NH₂(Si), which leaves", "length_ang": 1.969, "bond_order": 0.44, "charge": -0.91, "hydrogen_bonds_accepted": 0}, {"atoms": "Si2–N1", "group": "NH₃", "length_ang": 1.933, "bond_order": 0.47, "charge": -0.75, "hydrogen_bonds_accepted": 0, "angle_from_the_leaving_atom": 179}, {"atoms": "Si2–O3", "group": "O(Si)", "length_ang": 1.755, "bond_order": 0.55, "charge": -1.0, "hydrogen_bonds_accepted": 1, "angle_from_the_leaving_atom": 90}, {"atoms": "Si2–O5", "group": "O(Si)", "length_ang": 1.724, "bond_order": 0.57, "charge": -1.02, "hydrogen_bonds_accepted": 0, "angle_from_the_leaving_atom": 89}, {"atoms": "Si2–O9", "group": "OH", "length_ang": 1.779, "bond_order": 0.54, "charge": -0.83, "hydrogen_bonds_accepted": 1, "angle_from_the_leaving_atom": 90}, {"atoms": "Si2–O13", "group": "O(P)", "length_ang": 1.76, "bond_order": 0.52, "charge": -0.98, "hydrogen_bonds_accepted": 0, "angle_from_the_leaving_atom": 87}], "other_changing_bonds": [{"atoms": "O9–H35", "length_ang": 1.418, "bond_order": 0.25}, {"atoms": "O14–H36", "length_ang": 1.346, "bond_order": 0.3}, {"atoms": "O15–H35", "length_ang": 1.068, "bond_order": 0.58}, {"atoms": "O15–H36", "length_ang": 1.104, "bond_order": 0.53}]}, {"point": "intermediate 4", "what": "an adduct", "molecules": "Si₄H₁₇PN₂O₇ + 3 H₂O", "free_energy_at_25_C_kJ_per_mol": {"ωB97M-V": -24.5, "PBE0-D3(BJ)": -22.8, "r²SCAN-D4": -28.6, "LC-ωPBE-D3(BJ)": -36.2, "ωB97M-V in C-PCM": -17.0}, "energy_without_thermal_terms_by_ωB97M-V_kJ_per_mol": -121.4, "centre": "Si2", "centre's_charge": 1.77, "centre's_neighbours": [{"atoms": "Si2–N7", "group": "NH₂(Si), which leaves", "length_ang": 1.971, "bond_order": 0.44, "charge": -0.91, "hydrogen_bonds_accepted": 0}, {"atoms": "Si2–N1", "group": "NH₃", "length_ang": 1.94, "bond_order": 0.47, "charge": -0.74, "hydrogen_bonds_accepted": 0, "angle_from_the_leaving_atom": 178}, {"atoms": "Si2–O3", "group": "O(Si)", "length_ang": 1.756, "bond_order": 0.55, "charge": -1.0, "hydrogen_bonds_accepted": 1, "angle_from_the_leaving_atom": 89}, {"atoms": "Si2–O5", "group": "O(Si)", "length_ang": 1.722, "bond_order": 0.58, "charge": -1.02, "hydrogen_bonds_accepted": 0, "angle_from_the_leaving_atom": 90}, {"atoms": "Si2–O9", "group": "OH", "length_ang": 1.763, "bond_order": 0.56, "charge": -0.85, "hydrogen_bonds_accepted": 2, "angle_from_the_leaving_atom": 90}, {"atoms": "Si2–O13", "group": "O(P)", "length_ang": 1.78, "bond_order": 0.49, "charge": -0.97, "hydrogen_bonds_accepted": 0, "angle_from_the_leaving_atom": 86}]}, {"point": "saddle 5", "what": "Between the two ends of its descents, Si2–O13 breaks.", "unstable_mode_per_cm": "68i", "that_mode_mostly_changes": ["Si2–O13"], "free_energy_at_25_C_kJ_per_mol": {"ωB97M-V": 4.1, "PBE0-D3(BJ)": 6.6, "r²SCAN-D4": 0.3, "LC-ωPBE-D3(BJ)": -2.0, "ωB97M-V in C-PCM": 9.7}, "energy_without_thermal_terms_by_ωB97M-V_kJ_per_mol": -86.3, "centre": "Si2", "centre's_charge": 1.81, "centre's_neighbours": [{"atoms": "Si2–N7", "group": "NH₂(Si), which leaves", "length_ang": 1.946, "bond_order": 0.47, "charge": -0.93, "hydrogen_bonds_accepted": 0}, {"atoms": "Si2–N1", "group": "NH₃", "length_ang": 1.922, "bond_order": 0.47, "charge": -0.75, "hydrogen_bonds_accepted": 0, "angle_from_the_leaving_atom": 167}, {"atoms": "Si2–O3", "group": "O(Si)", "length_ang": 1.676, "bond_order": 0.65, "charge": -1.01, "hydrogen_bonds_accepted": 0, "angle_from_the_leaving_atom": 87}, {"atoms": "Si2–O5", "group": "O(Si)", "length_ang": 1.664, "bond_order": 0.66, "charge": -1.02, "hydrogen_bonds_accepted": 0, "angle_from_the_leaving_atom": 97}, {"atoms": "Si2–O9", "group": "OH", "length_ang": 1.683, "bond_order": 0.69, "charge": -0.88, "hydrogen_bonds_accepted": 1, "angle_from_the_leaving_atom": 90}, {"atoms": "Si2–O13", "group": "O(P)", "length_ang": 2.607, "bond_order": 0.11, "charge": -1.05, "hydrogen_bonds_accepted": 0, "angle_from_the_leaving_atom": 90}]}, {"point": "intermediate 5", "what": "an adduct", "molecules": "Si₄H₁₅N₂O₃⁺ + H₂PO₄⁻ + 3 H₂O", "free_energy_at_25_C_kJ_per_mol": {"ωB97M-V": -18.7, "PBE0-D3(BJ)": -22.2, "r²SCAN-D4": -26.7, "LC-ωPBE-D3(BJ)": -27.1, "ωB97M-V in C-PCM": -12.2}, "energy_without_thermal_terms_by_ωB97M-V_kJ_per_mol": -106.2, "centre": "Si2", "centre's_charge": 1.84, "centre's_neighbours": [{"atoms": "Si2–N7", "group": "NH₂(Si), which leaves", "length_ang": 1.976, "bond_order": 0.44, "charge": -0.93, "hydrogen_bonds_accepted": 0}, {"atoms": "Si2–N1", "group": "NH₃", "length_ang": 1.949, "bond_order": 0.45, "charge": -0.75, "hydrogen_bonds_accepted": 0, "angle_from_the_leaving_atom": 179}, {"atoms": "Si2–O3", "group": "O(Si)", "length_ang": 1.64, "bond_order": 0.7, "charge": -1.01, "hydrogen_bonds_accepted": 0, "angle_from_the_leaving_atom": 91}, {"atoms": "Si2–O5", "group": "O(Si)", "length_ang": 1.644, "bond_order": 0.69, "charge": -1.01, "hydrogen_bonds_accepted": 0, "angle_from_the_leaving_atom": 89}, {"atoms": "Si2–O9", "group": "OH", "length_ang": 1.644, "bond_order": 0.76, "charge": -0.9, "hydrogen_bonds_accepted": 1, "angle_from_the_leaving_atom": 93}]}, {"point": "saddle 6", "what": "Between the two ends of its descents, Si2–N7 breaks.", "unstable_mode_per_cm": "165i", "that_mode_mostly_changes": ["Si2–N7"], "free_energy_at_25_C_kJ_per_mol": {"ωB97M-V": 3.8, "PBE0-D3(BJ)": 1.0, "r²SCAN-D4": -0.6, "LC-ωPBE-D3(BJ)": -0.1, "ωB97M-V in C-PCM": 12.2}, "energy_without_thermal_terms_by_ωB97M-V_kJ_per_mol": -72.1, "centre": "Si2", "centre's_charge": 1.9, "centre's_neighbours": [{"atoms": "Si2–N7", "group": "NH₂(Si), which leaves", "length_ang": 2.503, "bond_order": 0.19, "charge": -0.98, "hydrogen_bonds_accepted": 0}, {"atoms": "Si2–N1", "group": "NH₃", "length_ang": 1.866, "bond_order": 0.51, "charge": -0.79, "hydrogen_bonds_accepted": 0, "angle_from_the_leaving_atom": 178}, {"atoms": "Si2–O3", "group": "O(Si)", "length_ang": 1.613, "bond_order": 0.74, "charge": -1.0, "hydrogen_bonds_accepted": 0, "angle_from_the_leaving_atom": 82}, {"atoms": "Si2–O5", "group": "O(Si)", "length_ang": 1.612, "bond_order": 0.75, "charge": -1.0, "hydrogen_bonds_accepted": 0, "angle_from_the_leaving_atom": 83}, {"atoms": "Si2–O9", "group": "OH", "length_ang": 1.619, "bond_order": 0.79, "charge": -0.91, "hydrogen_bonds_accepted": 1, "angle_from_the_leaving_atom": 84}]}, {"point": "the products' complex", "molecules": "Si₃H₁₁NO₄ + H₂PO₄⁻ + SiH₆N⁺ + 2 H₂O", "free_energy_at_25_C_kJ_per_mol": {"ωB97M-V": -27.3, "PBE0-D3(BJ)": -29.4, "r²SCAN-D4": -35.8, "LC-ωPBE-D3(BJ)": -34.1, "ωB97M-V in C-PCM": -12.2}, "energy_without_thermal_terms_by_ωB97M-V_kJ_per_mol": -115.5, "centre": "Si2", "centre's_charge": 1.86, "centre's_neighbours": [{"atoms": "Si2–N7", "group": "NH₃(Si), which leaves", "length_ang": 3.699, "bond_order": 0, "charge": -0.79, "hydrogen_bonds_accepted": 0}, {"atoms": "Si2–N1", "group": "NH₃", "length_ang": 1.99, "bond_order": 0.41, "charge": -0.75, "hydrogen_bonds_accepted": 0}, {"atoms": "Si2–O3", "group": "O(Si)", "length_ang": 1.67, "bond_order": 0.65, "charge": -1.01, "hydrogen_bonds_accepted": 1}, {"atoms": "Si2–O5", "group": "O(Si)", "length_ang": 1.639, "bond_order": 0.69, "charge": -1.01, "hydrogen_bonds_accepted": 0}, {"atoms": "Si2–O16", "group": "OH", "length_ang": 1.765, "bond_order": 0.56, "charge": -0.84, "hydrogen_bonds_accepted": 2}, {"atoms": "Si2–O17", "group": "OH", "length_ang": 1.669, "bond_order": 0.73, "charge": -0.9, "hydrogen_bonds_accepted": 0}]}], "net_reaction": {"about": "That bond's reaction with the neutral reagent, between separate molecules in the continuum with no explicit water, each at 1 mol/L but for water, which is pure. Against eight measured equilibria, ωB97M-V's net reactions are 28 kJ/mol (109%) too favourable for the four in which HF replaces a borate's OH, and 6 (47%) off on average for the rest.", "smiles": "N[Si](N[SiH3])(O[SiH3])O[SiH3] + O >> N[SiH3] + N[Si](O)(O[SiH3])O[SiH3]", "free_energy_at_25_C_kJ_per_mol": {"ωB97M-V": -33.4, "PBE0-D3(BJ)": -29.7, "r²SCAN-D4": -36.4, "LC-ωPBE-D3(BJ)": -27.2, "CCSD(T)": -32.9, "ωB97M-V in C-PCM": -37.7}, "energy_without_thermal_terms_by_ωB97M-V_kJ_per_mol": -18.0}, "other_saddles_or_held_points": {"about": "These are the structures' own B3LYP-D4 energies, with no thermal terms, above the reactants' complex. None is on the paths above.", "list": [{"between": ["intermediate 4", "an adduct"], "is_a_saddle": true, "energy_kJ_per_mol": 13.9, "changing_bonds_ang": ["O–H 1.22", "O–H 1.56", "O–H 1.20", "O–H 1.02"]}, {"between": ["intermediate 5", "an adduct"], "is_a_saddle": true, "energy_kJ_per_mol": 16.0, "changing_bonds_ang": ["Si–O 2.58"]}]}, "starts_in_the_search": 9310, "series": ["Si–NHSiH₃, with NH₂ or OSiH₃ on the centre, in which what changes is the number of OSiH₃ groups on the centre", "Si(OSiH₃)₂(NH₂)–NHSiH₃ with each etchant"], "structures_ang": {"the separate cluster": ["N -2.306 1.366 0.286", "Si -0.895 0.457 0.051", "N -1.250 -1.200 -0.150", "Si -0.404 -2.537 0.558", "O 0.185 0.458 1.293", "Si 1.678 0.960 1.764", "O -0.136 1.143 -1.232", "Si 0.898 0.785 -2.461", "H -2.970 1.105 1.011", "H -2.308 2.371 0.128", "H -2.029 -1.437 -0.765", "H -0.885 -3.776 -0.101", "H -0.645 -2.656 2.021", "H 1.062 -2.414 0.361", "H 2.256 -0.073 2.655", "H 2.553 1.147 0.580", "H 1.569 2.243 2.499", "H 1.756 1.967 -2.706", "H 1.743 -0.380 -2.103", "H 0.127 0.470 -3.688"], "the reactants' complex": ["N -0.157 1.120 -1.044", "Si 1.209 0.438 -0.072", "O 2.549 0.785 -0.886", "Si 3.543 1.375 -2.062", "O 1.108 1.198 1.341", "Si 1.466 2.475 2.327", "N 1.000 -1.226 0.057", "Si 1.758 -2.516 -0.826", "O -1.501 -2.335 -2.878", "O -2.431 0.225 0.221", "P -2.626 -1.219 0.623", "O -4.029 -1.353 1.407", "O -1.510 -1.642 1.684", "O -2.644 -2.259 -0.449", "O -2.080 2.085 2.163", "O -0.026 -0.155 -3.533", "O -1.337 -0.003 3.726", "H -0.136 0.735 -2.023", "H -0.157 2.145 -1.106", "H 4.428 0.280 -2.517", "H 4.346 2.479 -1.492", "H 2.721 1.871 -3.190", "H 0.824 3.703 1.807", "H 0.961 2.157 3.680", "H 2.936 2.657 2.362", "H -1.410 -1.023 2.477", "H 2.157 -2.022 -2.165", "H 2.972 -3.031 -0.141", "H 0.790 -3.631 -0.958", "H -0.986 -3.155 -2.885", "H -1.893 -2.285 -1.966", "H -1.075 0.824 -0.618", "H -4.190 -0.643 2.053", "H 0.280 -1.518 0.730", "H -2.258 1.455 1.419", "H -2.942 2.469 2.382", "H -0.531 -0.980 -3.308", "H 0.887 -0.451 -3.674", "H -1.579 0.848 3.276", "H -0.436 0.127 4.059"], "saddle 1": ["N 1.114 0.684 0.722", "Si 0.006 1.376 -0.564", "O 0.708 1.240 -2.017", "Si 1.128 0.137 -3.177", "O 0.196 2.973 -0.197", "Si 0.747 4.369 -0.872", "N -1.641 1.164 -0.269", "Si -2.727 2.372 0.348", "O 2.873 -2.171 1.871", "O 0.222 -1.923 1.285", "P -0.239 -2.238 -0.135", "O -1.670 -2.915 -0.127", "O -0.200 -1.020 -1.023", "O 0.599 -3.431 -0.753", "O 3.177 -2.960 -0.720", "O -1.582 -0.570 2.839", "O -3.495 -1.563 1.177", "H 1.155 1.302 1.541", "H 0.820 -0.264 1.053", "H -0.049 -0.519 -3.782", "H 2.105 -0.850 -2.669", "H 1.797 0.946 -4.228", "H 0.051 4.633 -2.155", "H 0.468 5.467 0.081", "H 2.207 4.281 -1.118", "H -2.023 0.233 -0.416", "H -2.840 3.541 -0.560", "H -4.056 1.721 0.465", "H -2.316 2.871 1.683", "H 1.891 -2.137 1.756", "H 1.594 -3.251 -0.800", "H 2.081 0.588 0.382", "H -3.938 -0.857 0.682", "H 3.215 -2.643 0.219", "H 3.036 -2.892 2.498", "H -2.393 -2.372 0.328", "H -1.612 -0.956 3.727", "H -0.885 -1.079 2.356", "H -2.910 -1.106 1.835", "H 3.385 -2.183 -1.263"], "intermediate 1": ["N 1.043 2.896 -1.770", "Si 0.197 1.242 -1.050", "O 0.587 0.531 -2.486", "Si 0.115 -0.538 -3.635", "O 1.442 1.162 0.062", "Si 1.599 1.614 1.641", "N -1.247 2.119 -0.736", "Si -2.699 1.509 -0.010", "O -1.578 -0.998 3.390", "O 0.290 -1.613 1.509", "P -0.224 -1.628 0.099", "O -1.475 -2.551 -0.099", "O -0.619 -0.224 -0.407", "O 0.797 -2.269 -0.912", "O 3.123 -1.137 -0.611", "O 2.941 -2.117 1.953", "O -3.332 -2.153 1.651", "H 0.568 3.248 -2.608", "H 1.079 3.671 -1.100", "H -0.205 0.218 -4.873", "H -1.087 -1.297 -3.221", "H 1.228 -1.472 -3.924", "H 2.693 0.822 2.241", "H 1.947 3.057 1.704", "H 0.337 1.401 2.385", "H -1.286 3.104 -0.994", "H -2.512 1.027 1.379", "H -3.637 2.664 0.040", "H -3.358 0.435 -0.793", "H -1.688 -0.034 3.381", "H 1.734 -1.875 -0.860", "H 2.010 2.704 -2.045", "H -3.983 -1.504 1.341", "H 3.255 -1.477 0.308", "H -2.805 -1.685 2.351", "H -2.239 -2.396 0.563", "H 1.965 -1.984 1.863", "H -0.836 -1.170 2.758", "H 3.061 -3.078 1.994", "H 2.797 -0.226 -0.480"], "saddle 2": ["N -1.810 1.554 -1.048", "Si -0.824 -0.129 -0.784", "O -2.093 -0.891 -1.523", "Si -2.467 -2.480 -1.785", "O -0.841 0.132 0.837", "Si -1.756 0.403 2.171", "N 0.535 0.577 -1.736", "Si 1.223 -0.408 -3.065", "O 1.412 -0.078 3.217", "O 1.979 -1.553 1.012", "P 0.979 -2.454 0.309", "O -0.027 -2.908 1.491", "O 0.102 -1.627 -0.700", "O 1.524 -3.653 -0.399", "O 1.679 2.274 1.927", "O 2.449 0.742 -0.109", "O -0.296 3.546 0.426", "H -2.747 1.502 -0.638", "H -1.323 2.352 -0.597", "H -1.570 -3.093 -2.791", "H -3.857 -2.498 -2.300", "H -2.409 -3.260 -0.525", "H -3.149 0.706 1.749", "H -1.220 1.560 2.920", "H -1.770 -0.798 3.036", "H 0.368 1.531 -2.068", "H 2.338 -1.223 -2.547", "H 1.731 0.566 -4.059", "H 0.185 -1.258 -3.681", "H 1.603 -0.678 2.450", "H 2.374 -0.160 0.350", "H -1.951 1.786 -2.036", "H -0.718 -3.522 1.194", "H 2.329 2.844 2.364", "H 2.106 -0.269 3.866", "H 1.567 1.477 2.515", "H 2.231 1.412 0.600", "H 1.524 0.718 -0.890", "H 0.205 4.159 -0.132", "H 0.384 3.099 0.980"], "intermediate 2": ["N -0.438 -0.930 1.529", "Si 0.960 -0.254 0.379", "O 1.320 0.911 1.470", "Si 1.200 2.446 2.036", "O 1.728 -1.701 0.406", "Si 1.867 -3.325 0.611", "N 2.374 0.410 -0.811", "Si 2.878 -0.682 -2.152", "O -2.646 1.028 2.044", "O -1.026 1.584 -2.571", "P -1.391 0.868 -1.306", "O -1.570 1.973 -0.173", "O -2.576 -0.066 -1.348", "O -0.132 0.013 -0.834", "O -2.038 -2.574 -0.330", "O -4.513 -0.191 0.532", "O 1.416 2.738 -2.267", "H -0.072 -1.325 2.399", "H -1.438 -3.028 -0.939", "H -0.101 2.638 2.719", "H 1.323 3.414 0.921", "H 2.301 2.657 3.004", "H 1.701 -3.991 -0.702", "H 0.830 -3.812 1.552", "H 3.213 -3.612 1.156", "H 3.194 0.634 -0.234", "H 3.465 0.159 -3.219", "H 1.687 -1.393 -2.650", "H 3.888 -1.617 -1.619", "H -2.949 1.659 2.714", "H -3.457 0.610 1.653", "H -1.118 -0.207 1.809", "H -1.990 1.664 0.686", "H -2.236 -1.710 -0.767", "H -0.986 -1.665 1.050", "H 2.069 1.318 -1.222", "H -5.264 0.362 0.266", "H -3.862 -0.124 -0.214", "H 0.520 2.358 -2.457", "H 1.867 2.765 -3.124"], "saddle 3": ["N 0.658 1.665 -0.641", "Si -0.725 0.437 -0.136", "O -1.077 -0.095 -1.655", "Si -0.732 -0.785 -3.095", "O -1.766 1.696 0.158", "Si -2.515 3.042 -0.382", "N -1.996 -0.739 0.738", "Si -3.553 -1.056 -0.118", "O -0.078 1.334 2.278", "O -0.190 -2.953 0.579", "P 0.991 -2.040 0.434", "O 1.584 -2.234 -1.040", "O 0.531 -0.526 0.456", "O 2.094 -2.157 1.463", "O 1.402 -0.594 3.613", "O 4.058 -0.319 1.014", "O 3.000 -0.003 -1.467", "H 1.482 1.172 -1.024", "H 0.366 2.361 -1.333", "H -1.691 -0.256 -4.095", "H -0.885 -2.257 -3.018", "H 0.647 -0.448 -3.523", "H -3.178 3.705 0.765", "H -3.531 2.700 -1.408", "H -1.528 3.977 -0.985", "H -1.520 -1.655 0.875", "H -4.490 -1.611 0.883", "H -3.264 -2.051 -1.167", "H -4.078 0.201 -0.678", "H 0.417 0.658 2.799", "H 3.401 -1.030 1.233", "H 0.981 2.184 0.182", "H 2.170 -1.471 -1.313", "H 1.701 -1.182 2.875", "H -0.827 1.598 2.832", "H 2.214 -0.210 3.974", "H 4.925 -0.750 1.060", "H -2.166 -0.370 1.681", "H 3.642 0.096 -2.186", "H 3.526 -0.037 -0.626"], "intermediate 3": ["N 0.847 1.781 -0.002", "Si -0.688 0.632 0.311", "O -1.105 0.545 -1.344", "Si -0.426 0.034 -2.739", "O -1.682 1.997 0.611", "Si -2.479 3.030 -0.373", "N -2.117 -0.561 0.869", "Si -3.171 -1.280 -0.401", "O -0.275 0.755 2.175", "O -0.292 -2.633 1.706", "P 0.814 -2.083 0.852", "O 0.997 -3.063 -0.399", "O 0.393 -0.716 0.208", "O 2.170 -1.878 1.512", "O 2.049 0.232 3.108", "O 3.317 -0.016 -0.186", "O 2.912 -2.073 -1.996", "H 1.725 1.244 -0.085", "H 0.753 2.332 -0.860", "H -1.299 0.472 -3.856", "H -0.288 -1.441 -2.802", "H 0.921 0.637 -2.922", "H -3.011 4.128 0.474", "H -3.621 2.389 -1.071", "H -1.577 3.627 -1.394", "H -1.664 -1.342 1.386", "H -4.125 -2.165 0.308", "H -2.326 -2.081 -1.302", "H -3.903 -0.207 -1.094", "H 0.656 0.577 2.573", "H 3.024 -0.652 0.513", "H 0.980 2.458 0.754", "H 1.699 -2.746 -1.040", "H 2.006 -0.027 4.041", "H -0.637 1.559 2.582", "H 2.190 -0.617 2.596", "H 4.222 0.234 0.050", "H -2.694 -0.069 1.561", "H 3.134 -1.262 -1.478", "H 2.569 -1.751 -2.843"], "saddle 4": ["N -1.693 -0.471 0.951", "Si -0.285 0.637 0.225", "O -0.603 0.012 -1.385", "Si -1.554 0.676 -2.550", "O -1.368 1.954 -0.029", "Si -2.627 2.874 0.409", "N 1.172 1.741 -0.508", "Si 2.722 0.924 -0.949", "O 0.120 1.196 1.865", "O -0.027 -2.712 1.519", "P 1.240 -2.007 1.103", "O 1.989 -2.818 -0.049", "O 0.919 -0.626 0.457", "O 2.270 -1.813 2.210", "O 2.142 0.461 3.104", "O -1.466 -3.854 -0.561", "O 0.398 -2.390 -2.141", "H -1.321 -1.400 1.219", "H -2.108 -0.068 1.794", "H -1.075 2.020 -2.964", "H -2.979 0.773 -2.143", "H -1.470 -0.228 -3.725", "H -2.958 3.813 -0.692", "H -2.308 3.667 1.630", "H -3.828 2.046 0.705", "H 0.804 2.246 -1.322", "H 3.523 1.953 -1.658", "H 2.446 -0.190 -1.867", "H 3.427 0.528 0.281", "H -0.236 2.060 2.113", "H -1.001 -3.503 0.233", "H -2.453 -0.631 0.286", "H 1.479 -2.761 -0.909", "H 1.949 0.439 4.056", "H 1.272 0.828 2.604", "H 2.244 -0.579 2.750", "H -0.943 -3.473 -1.293", "H 1.362 2.481 0.177", "H 0.744 -2.328 -3.044", "H 0.078 -1.479 -1.902"], "intermediate 4": ["N -1.815 -0.814 0.473", "Si -0.399 0.402 -0.055", "O -0.582 -0.120 -1.721", "Si -1.451 0.603 -2.913", "O -1.507 1.697 -0.305", "Si -2.802 2.578 0.110", "N 1.079 1.581 -0.613", "Si 2.618 0.830 -1.190", "O -0.122 0.829 1.634", "O 0.028 -2.842 1.509", "P 1.184 -2.218 0.793", "O 1.761 -3.131 -0.353", "O 0.834 -0.865 0.145", "O 2.437 -1.994 1.717", "O 2.275 0.365 2.772", "O -0.756 -1.101 3.616", "O 0.450 -2.512 -2.495", "H -1.432 -1.705 0.826", "H -2.393 -0.437 1.229", "H -0.978 1.983 -3.191", "H -2.908 0.638 -2.625", "H -1.244 -0.212 -4.138", "H -3.093 3.561 -0.963", "H -2.558 3.318 1.379", "H -4.000 1.717 0.307", "H 0.712 2.215 -1.332", "H 3.386 1.932 -1.820", "H 2.320 -0.197 -2.200", "H 3.364 0.317 -0.031", "H -0.523 1.669 1.896", "H -0.517 -1.855 3.037", "H -2.443 -1.039 -0.302", "H 1.287 -2.964 -1.242", "H 2.138 0.341 3.731", "H 1.392 0.622 2.387", "H 2.424 -1.093 2.198", "H -0.578 -0.337 3.027", "H 1.286 2.199 0.181", "H 1.027 -2.341 -3.255", "H 0.100 -1.621 -2.225"], "saddle 5": ["N 1.152 2.435 -0.548", "Si -0.275 1.160 -0.361", "O -0.301 0.958 -2.025", "Si 0.560 0.409 -3.308", "O -1.492 2.274 -0.147", "Si -2.229 2.992 1.130", "N -1.390 -0.430 -0.238", "Si -2.644 -0.654 -1.511", "O 0.324 0.878 1.186", "O 0.543 -2.487 -0.368", "P 1.872 -1.779 -0.505", "O 2.803 -2.615 -1.522", "O 1.788 -0.337 -0.909", "O 2.742 -1.942 0.813", "O 2.824 0.377 2.031", "O -0.854 -0.758 2.965", "O -0.499 -3.259 1.979", "H 0.996 3.092 -1.318", "H 1.298 2.987 0.302", "H -0.208 0.848 -4.505", "H 0.658 -1.067 -3.370", "H 1.906 1.023 -3.390", "H -3.332 3.831 0.605", "H -1.278 3.850 1.881", "H -2.788 1.973 2.055", "H -0.735 -1.248 -0.273", "H -3.651 -1.580 -0.943", "H -2.005 -1.274 -2.686", "H -3.274 0.638 -1.830", "H -0.153 0.259 1.794", "H -1.801 -0.624 3.116", "H 2.031 1.942 -0.739", "H 2.370 -2.786 -2.376", "H 2.780 0.331 2.998", "H 1.916 0.658 1.738", "H 2.831 -1.078 1.332", "H -0.763 -1.700 2.661", "H -1.818 -0.489 0.694", "H 0.151 -3.780 2.474", "H -0.055 -3.030 1.120"], "intermediate 5": ["N -2.651 1.757 1.448", "Si -1.089 1.515 0.307", "O -1.954 0.501 -0.648", "Si -2.239 -0.963 -1.331", "O -1.095 3.121 -0.042", "Si -1.618 4.391 -0.939", "N 0.492 1.298 -0.858", "Si 1.906 2.382 -0.574", "O -0.290 0.955 1.629", "O 3.324 -2.240 0.579", "P 2.015 -1.569 0.874", "O 1.098 -1.479 -0.438", "O 1.221 -2.534 1.870", "O 2.053 -0.158 1.407", "O -1.076 -1.459 2.706", "O 3.303 -4.518 -0.856", "O 0.877 -3.723 -1.780", "H -2.946 0.878 1.886", "H -2.477 2.421 2.209", "H -1.272 -1.215 -2.426", "H -3.612 -0.942 -1.889", "H -2.132 -2.035 -0.315", "H -0.939 5.611 -0.448", "H -3.087 4.540 -0.796", "H -1.285 4.171 -2.367", "H 0.778 0.303 -0.830", "H 1.679 3.573 -1.420", "H 3.132 1.676 -0.997", "H 1.956 2.760 0.849", "H 0.642 0.581 1.551", "H 3.269 -5.270 -0.245", "H -3.461 2.108 0.928", "H 0.993 -2.328 -0.974", "H -0.908 -0.531 2.423", "H -1.138 -1.424 3.673", "H 0.352 -2.161 2.203", "H 3.356 -3.711 -0.277", "H 0.161 1.445 -1.819", "H 1.748 -4.132 -1.533", "H 0.914 -3.595 -2.740"], "saddle 6": ["N -2.500 0.678 1.358", "Si -1.042 0.816 0.201", "O -1.558 -0.277 -0.867", "Si -1.762 -1.751 -1.568", "O -1.250 2.373 -0.161", "Si -0.805 3.943 -0.361", "N 0.868 0.996 -1.407", "Si 0.402 1.277 -3.070", "O 0.119 0.455 1.270", "O 1.419 -1.741 1.165", "P 2.766 -1.900 0.494", "O 3.749 -0.740 0.968", "O 3.478 -3.201 0.631", "O 2.453 -1.573 -1.062", "O 2.618 1.639 1.331", "O -0.540 -3.507 1.635", "O -2.690 -1.975 2.324", "H -2.423 1.314 2.158", "H -3.388 0.899 0.894", "H -2.408 -1.543 -2.883", "H -2.634 -2.586 -0.712", "H -0.450 -2.411 -1.745", "H -0.814 4.620 0.957", "H -1.780 4.585 -1.270", "H 0.555 4.015 -0.946", "H 1.463 1.727 -1.010", "H -0.152 0.010 -3.598", "H 1.537 1.700 -3.930", "H -0.632 2.338 -3.114", "H 0.219 -2.908 1.410", "H 3.229 -1.638 -1.644", "H -2.587 -0.291 1.746", "H 3.326 0.164 1.094", "H 2.844 2.013 2.196", "H 1.670 1.384 1.395", "H 0.635 -0.421 1.203", "H -0.682 -4.049 0.845", "H 1.377 0.113 -1.285", "H -2.718 -2.014 3.292", "H -1.912 -2.536 2.067"], "the products' complex": ["N 0.010 2.612 1.992", "Si -0.900 0.910 1.508", "O 0.542 0.148 1.868", "Si 1.187 -1.011 2.842", "O -0.947 1.443 -0.041", "Si -1.553 2.178 -1.362", "N 1.852 0.138 -0.838", "Si 2.689 1.651 -1.380", "O -3.582 -1.210 -0.849", "O -0.261 -0.824 -2.240", "P -0.404 -2.266 -1.815", "O -1.877 -2.783 -2.170", "O 0.583 -3.256 -2.365", "O -0.299 -2.352 -0.218", "O 3.052 -2.359 -1.485", "O -1.760 -0.577 1.102", "O -1.978 1.352 2.704", "H 0.293 2.635 2.976", "H -0.590 3.428 1.839", "H 1.652 -0.397 4.110", "H 0.181 -2.057 3.150", "H 2.339 -1.610 2.128", "H -0.495 2.262 -2.395", "H -1.990 3.553 -1.008", "H -2.720 1.441 -1.905", "H 1.561 0.169 0.153", "H 1.883 2.780 -0.881", "H 4.037 1.628 -0.778", "H 2.732 1.591 -2.852", "H -2.582 -2.208 -1.745", "H -0.845 -1.663 0.266", "H 0.857 2.759 1.436", "H 2.210 -2.763 -1.815", "H 2.437 -0.724 -0.963", "H 3.305 -2.898 -0.720", "H -3.810 -0.423 -1.368", "H -2.058 -1.107 1.856", "H 0.974 -0.088 -1.396", "H -2.970 -0.882 -0.144", "H -2.752 0.780 2.804"]}, "run_times": ["search by a learned potential (OrbMol-v2) plus a model of solvation (40 atoms): 1,426 s on 32 vCPUs (AMD EPYC).", "convergence of saddles, with the descents to their ends, by B3LYP-D4 in C-PCM water, in PySCF, 8 runs (40 atoms): 1,093 to 4,058 s each on 16 vCPUs (AMD EPYC, Intel Xeon).", "relaxation of the lowest candidates by B3LYP-D4 in C-PCM water, in PySCF, 7 runs (40 atoms): 878 to 2,164 s each on 16 vCPUs (AMD EPYC).", "vibrations by B3LYP-D4 in C-PCM water, in PySCF, 26 runs (40 atoms): 1,045 to 1,715 s each on 32 vCPUs (AMD EPYC, Intel Xeon).", "search by a learned potential (OrbMol-v2) plus a model of solvation, 3 runs (16 to 20 atoms): 160 to 636 s each on 16 vCPUs (AMD EPYC, Intel Xeon).", "relaxation of the lowest candidates by B3LYP-D4 in C-PCM water, in PySCF, 2 runs (20 atoms): 182 to 224 s each on 8 vCPUs (AMD EPYC, Intel Xeon).", "vibrations by B3LYP-D4 in C-PCM water, in PySCF, 3 runs (16 to 20 atoms): 193 to 406 s each on 16 vCPUs (AMD EPYC, Intel Xeon).", "search by a learned potential (OrbMol-v2) plus a model of solvation, 2 runs (3 to 7 atoms): 10 to 22 s each on 4 vCPUs (AMD EPYC).", "relaxation of the lowest candidates by B3LYP-D4 in C-PCM water, in PySCF, 3 runs (3 to 16 atoms): 17 to 259 s each on 4 vCPUs (AMD EPYC).", "vibrations by B3LYP-D4 in C-PCM water, in PySCF, 2 runs (3 to 7 atoms): 7 to 32 s each on 4 vCPUs (AMD EPYC).", "def2-TZVPD single points in PySCF, in four functionals in SMD water, and in ωB97M-V also in C-PCM and a vacuum, 13 runs (40 atoms): 976 to 1,090 s each on 16 vCPUs (AMD EPYC, Intel Xeon).", "def2-TZVPD single points in PySCF, in four functionals in SMD water, and in ωB97M-V also in C-PCM and a vacuum, 5 runs (3 to 20 atoms): 18 to 464 s each on 4 vCPUs (AMD EPYC, Intel Xeon)."]}